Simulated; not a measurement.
{"formula": "Pb2CdO2F2", "space_group": "C2/m", "property": "band gap", "method": {"name": "HSE06, without phonons or spin–orbit coupling, but for the values that name the coupling", "program": "dft", "known_error": "In our tests on 150 semiconductors to which it gave 1 to 4 eV, HSE06 missed the measured gap by 0.3 eV on average, and was up to about 1 eV too narrow in ionic ones."}, "notes": ["HSE06's band edges were sought on its k-mesh, at points where the ground state's bands lie at or near their edges, and where its own levels pointed to a narrower gap. So a place that symmetry doesn't fix is usually taken from those bands, and is only rough.", "The change that spin–orbit coupling makes to the gap is from HSE06 made self-consistent with it.", "In our tests on five halides of Tl or Pb, HSE06's gap with the coupling was 0.4 to 1.0 eV narrower than the measured one.", "Coordinates of k are in the reciprocal axes of the conventional cell."], "values": {"band_gap_eV": 3.31, "gap_type": "indirect", "valence_top_at": "near k = (0, 0.22, 0)", "conduction_bottom_at": "near k = (0.67, 0, −0.56)", "least_direct_gap_eV": 3.45, "least_direct_gap_at": "near k = (0.57, 0, −0.51)", "band_gap_with_spin_orbit_eV": 3.2, "least_direct_gap_with_spin_orbit_eV": 3.35}, "structure": {"cell": {"a": 11.197, "b": 3.609, "c": 6.859, "beta": 118.46}, "sites": [["Pb", "4i", 0.1903, 0, 0.6712], ["Cd", "2a", 0, 0, 0], ["O", "4i", 0.1809, 0, 0.3159], ["F", "4i", 0.3826, 0, 0.0527]], "relaxed_in": "r²SCAN+rVV10", "starting_structure": "a calculated one from the Open Quantum Materials Database"}, "ground_state": {"method": "r²SCAN+rVV10", "program": "dft", "energy_above_hull_meV_per_atom": 28, "band_gap_eV": 2.6, "band_gap_with_spin_orbit_eV": 2.51, "magnetic_order": "none"}, "run_times": {"this_property": ["HSE06 single point with band energies, 2 runs (7 atoms, bands at 4 k-points): 12 s (80 k-points) and 12 s (36 k-points) on 16 vCPUs (Intel Xeon).", "HSE06+SOC single point with band energies (7 atoms, 36 k-points, bands at 4 k-points): 23 s on 16 vCPUs (AMD EPYC).", "Together these used 13 vCPU-minutes."]}}